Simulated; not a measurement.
{"formula": "Mo2BC", "space_group": "Cmcm", "property": "relaxed structure and ground state", "method": {"name": "RPBE", "program": "dft", "in_general": "The crystal is relaxed with density functional theory in a plane-wave PAW code, using RPBE, a GGA functional, with spin. DFT starts from a learned potential's guess (PET-MAD or PET-OMat) where that lies near the starting structure, and from the starting structure too where the guess goes far. A few collinear magnetic orders are tried wherever a moment survives, and the relaxation keeps the starting symmetry unless such an order lowers it. All this is at 0 K, for perfectly ordered crystals, without zero-point energy, spin–orbit coupling, a Hubbard U or long-range dispersion forces."}, "values": {"volume_Å3_per_atom": 10.55, "density_g_per_cm3": 8.45, "formation_energy_eV_per_atom": -0.245, "band_gap_eV": 0.0, "magnetic_order": "none"}, "structure": {"cell": {"a": 3.119, "b": 17.555, "c": 3.082}, "sites": [["Mo", "4c", 0, 0.0719, 0.25], ["Mo", "4c", 0, 0.3144, 0.25], ["B", "4c", 0, 0.4719, 0.25], ["C", "4c", 0, 0.1911, 0.25]], "relaxed_in": "RPBE", "starting_structure": "a calculated one from the Materials Project", "before_relaxation": {"space_group": "Cmcm", "cell": {"a": 3.115, "b": 17.541, "c": 3.077}, "sites": [["Mo", "4c", 0, 0.0719, 0.25], ["Mo", "4c", 0, 0.3145, 0.25], ["B", "4c", 0, 0.4721, 0.25], ["C", "4c", 0, 0.1912, 0.25]]}}, "notes_on_the_results": {"notes": ["Relaxed Mo₂BC: space group Cmcm, 8 atoms in the primitive cell, 10.55 Å³ per atom, 8.45 g/cm³", "Neighbours: Mo1 has 1 C at 2.09 Å, 6 B (4 at 2.32 and 2 at 2.35 Å) and 10 Mo (6 at 2.96, 2 at 3.08 and 2 at 3.12 Å). Mo2 has 5 C (1 at 2.16 and 4 at 2.19 Å), 1 B at 2.76 Å and 12 Mo at 2.96 to 3.15 Å [MoC₅B octahedron, uneven bonds]. B has 2 B at 1.83 Å (115° apart) and 7 Mo (4 at 2.32, 2 at 2.35 and 1 at 2.76 Å). C has 6 Mo (1 at 2.09, 1 at 2.16 and 4 at 2.19 Å).", "Formation energy: −0.245 eV per atom, from bcc Mo (space group Im-3m), α-rhombohedral B (space group R-3m) and graphite (space group P6_3/mmc).", "Magnetism: no moments. No lower state came from starting with parallel or opposed spins.", "Band gap (RPBE): none, so it is a metal. The density of states at the Fermi level, averaged over about 0.1 eV, is 0.38 per eV per atom."]}, "run_times": {"this_calculation": ["RPBE single point, 10 runs: from 5 s (8 atoms, 480 k-points, light settings) to 14 s (16 atoms, 192 k-points, spin-polarised, light settings) on 4 vCPUs (AMD EPYC), summing to 86 s.", "RPBE single point, 3 runs (16 atoms, spin-polarised, light settings): from 5 s (196 k-points) to 6 s (240 k-points) on 16 vCPUs (AMD EPYC), summing to 17 s.", "RPBE relaxation (8 atoms, 560 k-points, 6 steps): 8 s on 4 vCPUs (AMD EPYC).", "RPBE relaxation (8 atoms, 1,056 k-points, 4 steps): 5 s on 16 vCPUs (Intel Xeon).", "RPBE single point with band energies (8 atoms, 640 k-points, bands at 418 k-points): 10 s on 4 vCPUs (AMD EPYC).", "Together these used 13 vCPU-minutes."]}}